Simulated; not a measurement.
{"formula": "La4GeAsS2", "space_group": "P2/m", "property": "electric field gradients and quadrupole couplings", "method": {"name": "r²SCAN+rVV10", "program": "dft", "known_error": "In our tests on 74 crystals, 83 quadrupole couplings of various elements lay typically 10% from the measured ones, and within 25% four times in five, though small ones can be far off."}, "notes": ["The gradients are for atoms at rest. Vzz is the tensor's principal value of largest size. A coupling is the size of eQVzz/h, for the isotope's tabulated quadrupole moment Q (Stone, IAEA, INDC(NDS)-0833, 2021). A site's number counts its element's sites in the structure's order."], "caution": "Some of these results are doubtful; see the notes after them.", "structure": {"cell": {"a": 7.372, "b": 4.301, "c": 7.45, "beta": 109.7}, "sites": [["La", "2m", 0.2494, 0, 0.7516], ["La", "2n", 0.2501, 0.5, 0.2489], ["Ge", "1a", 0, 0, 0], ["As", "1f", 0, 0.5, 0.5], ["S", "1e", 0.5, 0.5, 0], ["S", "1g", 0.5, 0, 0.5]], "relaxed_in": "r²SCAN+rVV10", "starting_structure": "a calculated one from the Alexandria database"}, "values": {"sites": {"La1": {"Vzz_1e21_V_per_m2": -2.11, "asymmetry": 0.6, "isotope": "139La", "quadrupole_coupling_size_MHz": 10.5, "highest_NQR_line_MHz": 2.17}, "La2": {"Vzz_1e21_V_per_m2": 2.29, "asymmetry": 0.59, "isotope": "139La", "quadrupole_coupling_size_MHz": 11.4, "highest_NQR_line_MHz": 2.36}, "Ge": {"Vzz_1e21_V_per_m2": 0.89, "asymmetry": 0.11, "isotope": "73Ge", "quadrupole_coupling_size_MHz": 4.22, "highest_NQR_line_MHz": 0.702}, "As": {"Vzz_1e21_V_per_m2": 1.78, "asymmetry": 0.49, "Vzz_axis": "at 55° to its shortest bond (to La)", "isotope": "75As", "quadrupole_coupling_size_MHz": 13.4, "highest_NQR_line_MHz": 6.97}, "S1": {"Vzz_1e21_V_per_m2": -1.24, "asymmetry": 0.05, "isotope": "33S", "quadrupole_coupling_size_MHz": 2.08, "highest_NQR_line_MHz": 1.04}, "S2": {"Vzz_1e21_V_per_m2": -1.18, "asymmetry": 0.11, "isotope": "33S", "quadrupole_coupling_size_MHz": 1.99, "highest_NQR_line_MHz": 0.995}}}, "ground_state": {"method": "r²SCAN+rVV10", "program": "dft", "energy_above_hull_meV_per_atom": 13, "magnetic_order": "none"}, "notes_on_the_results": {"notes": ["By Löwdin's projections, As's p orbital along the axis of Vzz holds 1.32 electrons, and the two across it 1.31 each on average. These counts move charge from anions to cations, so they compare only between sites with like neighbours, and to about 0.03 electron. In our tests an imbalance of under 0.2 electron followed the gradient poorly.", "At La1, La2, Ge, S1 and S2, a coarser mesh of k-points may change the gradient by up to a quarter, or by 0.04 × 10²¹ V/m² where it is small."]}, "run_times": {"this_property": ["r²SCAN+rVV10 single point with electric field gradients, 2 runs (8 atoms): 22 s (864 k-points) and 29 s (1,760 k-points) on 16 vCPUs (AMD EPYC).", "r²SCAN+rVV10 single point (8 atoms, 384 k-points): 16 s on 16 vCPUs (AMD EPYC).", "Together these used 18 vCPU-minutes."]}}